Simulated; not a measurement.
{"formula": "NdPdSb", "space_group": "P6_3/mmc", "property": "band gap", "method": {"name": "HSE06, without phonons or spin–orbit coupling", "program": "our DFT code", "known_error": "In our tests HSE06 closed several narrow gaps, of up to 0.3 eV, and an optical one of 0.75 eV. A zero can also be false where the real crystal has a lower symmetry."}, "notes": ["The remaining notes are on the crystal's structure and ground state.", "A real form can lie above another if it is made at high pressure or temperature. DFT can also misrank two forms, as r²SCAN puts rutile above anatase, and hcp Co above bcc.", "Nd is calculated as trivalent, with its 4f electrons held in the core, so their moment and levels are left out. Its PAW file is pslibrary's, regenerated with an added f projector that was set by agreement with VASP.", "The ground state's values with spin–orbit coupling are our DFT code's without it, plus the changes that VASP finds in r²SCAN, since our DFT code can't add it with our PAW files that hold 4f electrons in the core."], "values": {"band_gap_eV": 0.0}, "structure": {"cell": {"a": 4.584, "c": 8.05}, "sites": [["Nd", "2a", 0, 0, 0], ["Pd", "2c", "1/3", "2/3", 0.25], ["Sb", "2d", "1/3", "2/3", 0.75]], "relaxed_in": "r²SCAN", "starting_structure": "a calculated one from the Materials Project"}, "ground_state": {"method": "r²SCAN", "program": "our DFT code", "energy_above_hull_meV_per_atom": 37, "band_gap_eV": 0.0, "band_gap_with_spin_orbit_eV": 0.0, "magnetic_order_without_4f_moments": "none"}, "notes_on_the_results": {"notes": ["The remaining notes are on the crystal's structure and ground state.", "The crystal lies 37 meV per atom above another structure of this formula, one built by analogy with a form of YPdSb, in space group F-43m."]}, "run_times": {"this_property": ["Our DFT code, HSE06 single point with band energies (6 atoms, 144 k-points, bands at 2 k-points): 57 s on 16 vCPUs (AMD EPYC)."]}}